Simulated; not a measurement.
{"formula": "Rb3Ce3NpS8", "space_group": "R-3m", "property": "band gap", "method": {"name": "HSE06, without phonons or spin–orbit coupling", "program": "dft", "known_error": "We have no test on such magnets, and in our tests on four magnetic dioxides of actinides HSE06 missed the measured gap by 0.3 eV on average."}, "notes": ["Spin–orbit coupling, which is left out, splits a partly filled f shell, and may change this gap markedly.", "Coordinates of k are in the reciprocal axes of the conventional cell.", "The remaining notes are on the crystal's structure and ground state.", "r²SCAN leaves the 4f electron of trivalent Ce at the Fermi level, which can make an insulator a metal. A partly filled 4f shell has several states in r²SCAN, and a calculation can end in one that is up to 0.1 eV per atom above the lowest.", "A partly filled 5f shell has several states in r²SCAN, and a calculation can end in one that is up to 0.1 eV per atom above the lowest, with another gap and another ranking of the magnetic orders.", "The ground state's moments on neptunium are the spins alone, without the orbital moments that spin–orbit coupling brings. The real moments on neptunium, and their order, may be quite different, or they may vanish.", "r²SCAN puts the filled 5f levels of neptunium too high and the empty ones too low, so the real gap may be much wider than r²SCAN's.", "r²SCAN+rVV10 can choose the wrong magnetic order, or give one to a crystal that really has none."], "caution": "Some of these results are doubtful; see the notes after them.", "values": {"band_gap_eV": 2.44, "gap_type": "direct", "valence_top_at": "zone-boundary point k = (0, 0.5, 1)", "conduction_bottom_at": "zone-boundary point k = (0, 0.5, 1)", "least_direct_gap_eV": 2.44, "band_gap_with_spin_orbit_eV": null}, "structure": {"cell": {"a": 8.361, "c": 23.046}, "sites": [["Rb", "9d", 0.5, 0, 0.5], ["Ce", "9e", 0.5, 0, 0], ["Np", "3a", 0, 0, 0], ["S", "6c", 0, 0, 0.2674], ["S", "18h", 0.1593, 0.8407, 0.0632]], "relaxed_in": "r²SCAN+rVV10", "starting_structure": "a calculated one from the Alexandria database"}, "ground_state": {"method": "r²SCAN+rVV10", "program": "dft", "energy_above_hull_meV_per_atom": 18, "band_gap_eV": 0.16, "band_gap_with_spin_orbit_eV": 0.12, "magnetic_order": "ferromagnetic", "kind_of_order_is_decided_in_this_method": false}, "notes_on_the_results": {"notes": ["Both edges belong to the majority spin.", "The valence bands are as high at Γ, to within 0.01 eV.", "HSE06's state is the lower of two that were found with the d or f orbitals filled differently, by 9 meV per atom.", "HSE06 with spin–orbit coupling isn't set up here for magnets. The change that the coupling makes in r²SCAN+rVV10 would leave a gap of 2.41 eV, but what it does to this partly filled shell there needn't hold in HSE06.", "The remaining notes are on the crystal's structure and ground state.", "A run with spin–orbit coupling can settle in several states, so it was started both afresh and from the saved density of a run without the coupling. The start from the density gives the values with the coupling, since it ended 29 meV per Ce or Np atom below the fresh start, which had a gap of 0.07 eV. These starts can't rule out a still lower state. Each run that read the density was on the DFT code, and its time includes a repeat of the run that saved it."]}, "run_times": {"this_property": ["HSE06 single point with band energies, 2 runs (15 atoms, 16 k-points, bands at 5 k-points, spin-polarised): 5.8 to 22 min each on 16 vCPUs (Intel Xeon).", "PBEsol+U single point, with its SCF unconverged (15 atoms, 6 k-points, spin-polarised): 6.9 min on 4 vCPUs (Intel Xeon).", "PBEsol+U single point, 2 runs (15 atoms, 6 k-points, spin-polarised): 38 s to 8.8 min each on 4 vCPUs (Intel Xeon).", "PBEsol+U search for the lowest filling of the orbitals (15 atoms, 6 k-points, spin-polarised, light settings): 3.8 min on 4 vCPUs (Intel Xeon).", "Together these used 8.7 vCPU-hours."]}}